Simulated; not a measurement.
{"formula": "C5H13N3O3", "space_group": "P-1", "property": "spin–orbit splittings at the band edges", "method": {"name": "r²SCAN with spin–orbit coupling", "program": "dft", "known_error": "In our tests on 11 semiconductors with no atom heavier than tellurium, r²SCAN's split-off energies were typically 5% under the measured ones (in Carrier and Wei, arXiv:cond-mat/0403409), while its gaps are usually too narrow, and its spin splittings have had only one test against measurement (Sakano et al., arXiv:1205.3005)."}, "notes": ["The bands, and so the gap, were made self-consistent with spin–orbit coupling, with no atom moved.", "The crystal has an inversion, which with time reversal keeps every level twofold, so no band's spins are split.", "Coordinates of k are in the reciprocal axes of the conventional cell.", "The remaining notes are on the crystal's structure and ground state.", "In a crystal of molecules, the gap in r²SCAN+rVV10 was typically 35 to 45% narrower than by G₀W₀ in our tests."], "values": {"r²SCAN_gap_without_the_coupling_eV": 4.2, "r²SCAN_gap_with_the_coupling_eV": 4.2, "valence_top_at": "zone-boundary point k = (0.5, 0.5, 0.5)", "conduction_bottom_at": "near k = (0.33, 0.25, 0.58)", "valence_spin_splitting_meV": 0, "valence_spin_splitting_coefficient_α_eV_Å": 0, "conduction_spin_splitting_meV": 0, "conduction_spin_splitting_coefficient_α_eV_Å": 0}, "structure": {"cell": {"a": 6.396, "b": 6.693, "c": 10.122, "alpha": 77.2, "beta": 77.48, "gamma": 82.1}, "sites": [["C", "2i", 0.0202, 0.3024, 0.3388], ["C", "2i", 0.1251, 0.8194, 0.7025], ["C", "2i", 0.1318, 0.7498, 0.8567], ["C", "2i", 0.2851, 0.8652, 0.9014], ["C", "2i", 0.2884, 0.7975, 0.0547], ["H", "2i", -0.0308, 0.7719, 0.9177], ["H", "2i", 0.0643, 0.591, 0.3581], ["H", "2i", 0.0698, 0.9825, 0.679], ["H", "2i", 0.129, 0.8254, 0.117], ["H", "2i", 0.1868, 0.4429, 0.6744], ["H", "2i", 0.182, 0.5846, 0.8789], ["H", "2i", 0.2377, 0.0579, 0.3775], ["H", "2i", 0.239, 1.0311, 0.8763], ["H", "2i", 0.3069, 0.2946, 0.3955], ["H", "2i", 0.2865, 0.7985, 0.6413], ["H", "2i", 0.3383, 0.633, 0.0817], ["H", "2i", 0.3989, 0.8803, 0.0863], ["H", "2i", 0.4467, 0.8401, 0.8403], ["O", "2i", 0.2381, 0.7761, 0.3837], ["O", "2i", 0.4348, 0.1825, 0.6088], ["O", "2i", 0.496, 0.5373, 0.3415], ["N", "2i", 0.0347, 0.5003, 0.6634], ["N", "2i", 0.2037, 0.2129, 0.3706], ["N", "2i", 0.4347, 0.7102, 0.3724]], "relaxed_in": "r²SCAN+rVV10", "starting_structure": "a measured one from the Crystallography Open Database"}, "ground_state": {"method": "r²SCAN+rVV10", "program": "dft", "energy_above_hull_meV_per_atom": 253, "magnetic_order": "none"}, "notes_on_the_results": {"notes": ["Without the coupling, neither edge is a threefold level that lies clear of the other bands, so no split-off energy is given.", "The remaining notes are on the crystal's structure and ground state.", "Its volume ends 5% smaller than in the measured structure from which it began. The calculation leaves out thermal and zero-point expansion."]}, "run_times": {"this_property": ["r²SCAN single point, 2 runs (48 atoms): 7 s (24 k-points) and 15 s (120 k-points) on 16 vCPUs (AMD EPYC).", "r²SCAN single point with band energies, 3 runs (48 atoms, 24 k-points): from 9 s (bands at 30 k-points) to 20 s (bands at 106 k-points) on 16 vCPUs (AMD EPYC), summing to 39 s.", "r²SCAN+SOC single point with band energies (48 atoms, 24 k-points, with a search for the band edges over many further k-points): 23 s on 16 vCPUs (AMD EPYC).", "Together these used 22 vCPU-minutes."]}}